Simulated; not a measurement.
{"formula": "VMo4Rh5", "space_group": "Pmmm", "property": "electric field gradients and quadrupole couplings", "method": {"name": "r²SCAN", "program": "dft", "known_error": "In our tests on 74 crystals, 83 quadrupole couplings of various elements lay typically 10% from the measured ones, and within 25% four times in five, though small ones can be far off."}, "notes": ["The gradients are for atoms at rest. Vzz is the tensor's principal value of largest size. A coupling is the size of eQVzz/h, for the isotope's tabulated quadrupole moment Q (Stone, IAEA, INDC(NDS)-0833, 2021). A site's number counts its element's sites in the structure's order."], "caution": "Some of these results are doubtful; see the notes after them.", "structure": {"cell": {"a": 2.724, "b": 3.858, "c": 13.591}, "sites": [["V", "1a", 0, 0, 0], ["Mo", "2q", 0, 0, 0.1972], ["Mo", "2q", 0, 0, 0.3982], ["Rh", "1h", 0.5, 0.5, 0.5], ["Rh", "2t", 0.5, 0.5, 0.0977], ["Rh", "2t", 0.5, 0.5, 0.2992]], "relaxed_in": "r²SCAN", "starting_structure": "a calculated one from the Alexandria database"}, "values": {"sites": {"V": {"Vzz_1e21_V_per_m2": 1.64, "asymmetry": 0.84, "Vzz_axis": "along b", "isotope": "51V", "quadrupole_coupling_size_MHz": 2.06, "highest_NQR_line_MHz": 0.408}, "Mo1": {"Vzz_1e21_V_per_m2": 0.8, "asymmetry": 0.37, "isotope": "95Mo", "quadrupole_coupling_size_MHz": 0.423, "highest_NQR_line_MHz": 0.124}, "Mo2": {"Vzz_1e21_V_per_m2": 0.96, "asymmetry": 0.09, "isotope": "95Mo", "quadrupole_coupling_size_MHz": 0.513, "highest_NQR_line_MHz": 0.154}, "Rh1": {"Vzz_1e21_V_per_m2": 0.76, "asymmetry": 0.83}, "Rh2": {"Vzz_1e21_V_per_m2": 2.0, "asymmetry": 0.06}, "Rh3": {"Vzz_1e21_V_per_m2": 0.62, "asymmetry": 0.49}}}, "ground_state": {"method": "r²SCAN", "program": "dft", "energy_above_hull_meV_per_atom": 24, "magnetic_order": "none"}, "notes_on_the_results": {"notes": ["By Löwdin's projections, V's d orbitals hold 3.83 electrons, and dxy + dx²−y² − (dxz + dyz)/2 − dz² is +0.25, with z along the axis of Vzz. These counts move charge from anions to cations, so they compare only between sites with like neighbours, and to about 0.03 electron. A positive imbalance makes Vzz more positive, but uneven p orbitals, which aren't counted, often outweigh it.", "At Mo1, Mo2, Rh1, Rh2 and Rh3, a coarser mesh of k-points may change the gradient by up to a quarter, or by 0.04 × 10²¹ V/m² where it is small.", "Where the asymmetry is near 1, Vzz's sign and axis say little."]}, "run_times": {"this_property": ["r²SCAN single point with electric field gradients, 2 runs (10 atoms): 12 s (1,368 k-points) and 31 s (2,640 k-points) on 16 vCPUs (AMD EPYC).", "r²SCAN single point (10 atoms, 630 k-points): 56 s on 4 vCPUs (AMD EPYC).", "Together these used 15 vCPU-minutes."]}}